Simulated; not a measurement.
{"title": "A matched pair for the selective deposition of TaN: Ta(NtBu)(NMe₂)₃, with no inhibitor, on Mo(110) and on SiO₂", "precursor": "Ta(NtBu)(NMe₂)₃ [(tert-butylimido)tris(dimethylamido)tantalum]", "series": ["Selective deposition: Ta(NtBu)(NMe₂)₃ [(tert-butylimido)tris(dimethylamido)tantalum], with no inhibitor, on two surfaces. The first is each member in turn, and the second is amorphous SiO₂ with 4.1 OH per nm²", "Selective deposition: each precursor, with no inhibitor, on two surfaces. The first is bare Mo(110), and the second is amorphous SiO₂ with 4.1 OH per nm²"], "method": "Plane-wave PAW DFT, on periodic slabs. Learned potentials quenched any glass and proposed the poses and paths, and r²SCAN+rVV10 refined the lowest, so it gives the structures, bond lengths and charges. The other functionals' energies are single points on those structures, with hybrids only where the slab has a gap. A lower pose or path may exist, and only a few sorts of first reaction were searched.", "known_errors": "Such calculations failed our test of whether they predict a measured selectivity. A kinetic rule, which we fixed beforehand, turned their energies into a call of growth on one surface, on the other, or with no selectivity. It was right for 22 of 50 published cases (44%), where always saying “no selectivity” is right for 25. Of the 25 selective cases it got 6 and had 3 backwards, and it called 9 of the other 25 selective. Where all the functionals agreed it was right for 19 of 38. On 24 further cases it got 11, as does that same guess. This tests the slabs, the energies and that rule together, and says nothing of any one energy's accuracy. The simpler comparisons of rates that are given here weren't tested themselves, and neither they nor the methods' agreement should be read as a forecast of whether or where a film grows. Each surface is one small, ideal patch, which is taken to stay as it is. A rate is that of the most reactive site that was found, however scarce, so a face with few such sites can seem as reactive as one with many. Steps, grain boundaries, dirt, later reactions, the precursor's decomposition in the gas and the growth of nuclei are left out, so a ratio of first steps' rates isn't a film's selectivity. This method's transition states missed our check against measurements: r²SCAN+rVV10 put 18 of 19, mostly of small molecules on silicon and metals, lower against the gas than experiments do, and was off by 0.38 eV on average (76% of their mean size, or 3.7 decades in a rate at 250 °C), and rev-vdW-DF2 by 0.30 eV (59%). A second check judged r²SCAN+rVV10's mean errors by pass marks that we fixed beforehand. Its measurements are mostly of small molecules, and its desorptions mostly of weakly bound ones, near 200 K. The 55 free-energy barriers to desorption from metals were 22% off, mostly too high, which passes, but is no better than guessing one value for all (rev-vdW-DF2 was 30% off, mostly too low, and misses). Without Au and Ag r²SCAN+rVV10's error is 32%, which would miss. The 31 on bare oxides and graphite were 18% off, which passes (rev-vdW-DF2 was 29% off, and misses). The 20 prefactors of desorption were 1.5 decades off, mostly too high, which only just passes, but is no better than guessing one value for all. The 16 free-energy barriers to a first reaction on metals were 26% off, mostly too low, which misses (rev-vdW-DF2 was 26% off, mostly too low, and misses). The 14 free-energy barriers to a layer's decomposition on metals were 51% off, mostly too high, which misses, and is no better than guessing one value for all (rev-vdW-DF2 was 50% off, and misses). The worst was four times too high, in a perfect layer that left its fragments no free site, and 3 more layers gave no value. The 10 chances that a precursor reacts at a collision were 4.2 decades off, too high in 8, which misses, and is no better than guessing one value for all (rev-vdW-DF2 was 4.0 decades off, too high in 8, and misses). About half of those references are our estimates from the dose that saturates a face, whereas the calculation is for its best site. The 12 chances that H₂ or CH₄ reacts at a collision with a metal were 1.6 decades off, too high in 12, which passes (rev-vdW-DF2 was 1.0 decades off, too high in 10, and passes). The 43 full layers' densities were 27% off, which misses. On metals the outcome was right for 42 of 43 molecules that react on heating, and 18 of 27 that leave whole, which misses. Another 5 of its slowest cases hadn't ended. No rate was checked for a precursor of Mo, Ru or Hf, on a native oxide, or for any precursor on a layer. The SiO₂ slab isn't in its lowest form. The values here count from the slab as it was prepared, unless they say otherwise.", "definitions": "Energies are electronic ones, in eV, with no zero-point term. A binding energy, a top and a reaction energy count from the surface and the molecule apart, and are negative where they lie lower. A reaction's top is its highest saddle, or what stands in for one, and its products may lie higher still. Its barrier is that top above the whole molecule's bound state, as it's given. No barrier was searched between that state and the gas or a path's start, so the desorption barrier is taken as the binding's size. A reaction's values are those of the site where its path was followed, and its product may lie lower at another. A table of the fastest reaction's rates takes each method's own fastest at each temperature. A star marks what is bound to the surface, and ·H a molecule or ligand that has taken up a hydrogen.", "rates": {"about": "Rates are by transition-state theory, from each named method's energies on r²SCAN+rVV10's structures, with a value for each temperature. The spread is the range of the methods' logarithms. rev-vdW-DF2 and optB88-vdW are close kin, so their agreement shows little. Gases are ideal, with their translation, rigid rotation, symmetry number and spin. Calculated vibrations are r²SCAN+rVV10's harmonic ones, of the whole molecule and of the surface's light atoms that it engages. A small imaginary one counts as real, and any under 50 cm⁻¹ is raised to that. Estimated vibrations come from a rule of ours, which turns a gas's rigid motions into soft vibrations and is fitted to calculated ones, so their prefactors are only typical ones. On 919 calculated states, most of them outside that fit, it misses the free energy's thermal part by 12% on average (about 13-fold in a rate at 280 °C), and by far more with bulky ligands, so it's shifted to match a like calculated state where there is one. Every site is taken to cover 0.2 nm², to match the calculated one, to ignore its neighbours and to trap each molecule that strikes it while it's empty. Desorption follows from that by detailed balance. “At once” marks a constant over kT/h, about 10¹³ s⁻¹, where this theory fails and no spread is given. A reaction's rate is how fast an unreacted site is converted for good, if that were its only reaction. A product can fall back until its by-product leaves, or until a further step uses it up, which is assumed to take a second. Only the time that a site spends unreacted is counted, so a rate can exceed that step's. A reaction with no barrier, whose product lies below the bound molecule, is taken straight from the gas, with no wait as that molecule, so its rate is an upper limit. An H atom that splits off an arriving molecule on a metal is assumed not to return. The rate includes the wait for a molecule, so it can't exceed the collisions, and methods that all reach that limit may still differ on the barrier. Tunnelling, other conformers and a weakly bound molecule's free gliding are left out, so the spread isn't the whole error. These are single steps on an ideal face, and not rates of growth.", "celsius": [150, 250, 350], "pressures_Pa": {"precursor": 10}}, "surfaces": {"Mo(110)": {"is": "bare Mo(110)", "work_function_eV": {"r²SCAN+rVV10": 4.74}}, "SiO₂": {"is": "amorphous SiO₂ with 4.1 OH per nm²", "note": "This is one patch of 1.5 nm² of one glass, whose sites differ from each other and from other patches'. It has strained small rings, and hollows about 5 Å deep.", "slab's_band_edges_from_the_vacuum_eV": {"r²SCAN+rVV10": {"highest_filled": -8.15, "lowest_empty": -1.93}, "HSE06-D3(BJ)": {"highest_filled": -9.09, "lowest_empty": -1.75}}}}, "precursor_on_the_clean_surfaces": {"Mo(110)": {"cell": "1.12 nm², 64 atoms before the gas, 3×3 k-points and 510 eV", "whole_molecule": {"held_by": "4 bonds between its Ta and the face's Mo and 3 bonds between its N and the face's Mo", "shortest_distances_Å": {"its Ta to the face's Mo": 2.68, "its N to the face's Mo": 2.04}, "its_most_stretched_bond": "Ta–N, by 15%", "bader_charge_of_the_bound_molecule_e": -0.97, "binding_energy_eV": {"r²SCAN+rVV10": -4.12, "rev-vdW-DF2": -3.64, "optB88-vdW": -3.7, "spread": "0.48 eV (12%)"}, "vibrations": "calculated", "desorption": {"log10_prefactor_per_second_at_250_C": 23.4, "log10_rate_constant_per_second": {"r²SCAN+rVV10": [-25.9, -16.4, -10.0], "rev-vdW-DF2": [-20.1, -11.8, -6.1], "optB88-vdW": [-20.9, -12.4, -6.6], "spread": [5.8, 4.6, 3.9]}}}, "fastest_reaction_by_r²SCAN+rVV10_at_250_C": {"equation": "Ta(NtBu)(NMe₂)₃ → C₁₀H₂₆N₄Ta* + H*, by C–H scission", "doubts": ["Some of these results are doubtful; see the notes after them."], "sort": "scission of one of its C–H bonds", "lengths_at_its_top_Å": {"C–H, parting": 1.39}, "bader_charge_of_the_gas's_atoms_at_its_end_e": -1.78, "barrier_eV": {"r²SCAN+rVV10": 0.62, "rev-vdW-DF2": 0.66, "optB88-vdW": 0.85, "spread": "0.23 eV (37%)"}, "top_eV": {"r²SCAN+rVV10": -3.5, "rev-vdW-DF2": -2.97, "optB88-vdW": -2.85, "spread": "0.65 eV (19%)"}, "reaction_energy_eV": {"r²SCAN+rVV10": -4.94, "rev-vdW-DF2": -4.32, "optB88-vdW": -4.21, "spread": "0.73 eV (15%)"}, "vibrations": "calculated and estimated", "log10_prefactor_per_second_at_250_C": 13.3, "notes_on_the_results": {"doubts": ["On its path the molecule comes near its periodic image, so the values include that contact.", "Its reaction energy is that of a lower form of the product, to which no way was calculated."]}}, "log10_rate_of_the_fastest_reaction_per_site_per_second": {"r²SCAN+rVV10": [4.1, 4.1, 4.0], "rev-vdW-DF2": [4.1, 4.1, 4.0], "optB88-vdW": [4.1, 4.1, 4.0], "spread": [0.0, 0.0, 0.0]}, "other_reactions": [{"equation": "Ta(NtBu)(NMe₂)₃ → Ta(NtBu)(NMe₂)₂* + NMe₂*", "r²SCAN+rVV10": {"top_eV": -3.88, "reaction_energy_eV": -4.5}}, {"equation": "Ta(NtBu)(NMe₂)₃ → Ta(NMe₂)₃* + NtBu*", "doubts": ["Some of these results are doubtful; see the notes after them."], "r²SCAN+rVV10": {"top_eV": -3.31, "reaction_energy_eV": -4.83}, "notes_on_the_results": {"doubts": ["On its path the molecule comes near its periodic image, so the values include that contact.", "Its reaction energy is that of a lower form of the product, to which no way was calculated."]}}]}, "SiO₂": {"cell": "1.45 nm², 101 atoms before the gas, 1×1 k-points and 540 eV", "whole_molecule": {"held_by": "1 hydrogen bond between its N and the face's H", "shortest_distances_Å": {"its N to the face's H": 1.63}, "its_most_stretched_bond": "Ta–N, by 3%", "bader_charge_of_the_bound_molecule_e": 0.14, "binding_energy_eV": {"r²SCAN+rVV10": -1.41, "rev-vdW-DF2": -1.31, "optB88-vdW": -1.71, "HSE06-D3(BJ)": -1.52, "ωB97M-V": -1.38, "spread": "0.40 eV (28%)"}, "vibrations": "calculated", "desorption": {"log10_prefactor_per_second_at_250_C": 20.2, "log10_rate_constant_per_second": {"r²SCAN+rVV10": [4.3, 7.4, 9.4], "rev-vdW-DF2": [5.4, 8.3, 10.2], "optB88-vdW": [0.7, 4.4, 6.9], "HSE06-D3(BJ)": [2.9, 6.3, 8.5], "ωB97M-V": [4.6, 7.6, 9.6], "spread": [4.7, 3.9, 3.3]}}}, "fastest_reaction_by_r²SCAN+rVV10_at_250_C": {"equation": "O–H* + Ta(NtBu)(NMe₂)₃ → O–Ta(NtBu)(NMe₂)₂* + HNMe₂", "doubts": ["Some of these results are doubtful; see the notes after them."], "sort": "exchange of its NMe₂ with the face's O–H", "lengths_at_its_top_Å": {"O–H, parting": 1.55, "H–N, forming": 1.07, "Ta–O, forming": 3.28}, "barrier_eV": {"r²SCAN+rVV10": 0.16, "rev-vdW-DF2": 0.11, "optB88-vdW": 0.12, "HSE06-D3(BJ)": 0.13, "ωB97M-V": 0.13, "spread": "0.05 eV (31%)"}, "top_eV": {"r²SCAN+rVV10": -1.24, "rev-vdW-DF2": -1.2, "optB88-vdW": -1.59, "HSE06-D3(BJ)": -1.39, "ωB97M-V": -1.25, "spread": "0.39 eV (31%)"}, "reaction_energy_with_the_by_product_in_the_gas_eV": {"r²SCAN+rVV10": -1.34, "rev-vdW-DF2": -1.25, "optB88-vdW": -1.52, "HSE06-D3(BJ)": -1.52, "ωB97M-V": -1.43, "spread": "0.27 eV (20%)"}, "the_same_with_the_product_settled_to_a_lower_form_which_the_rates_do_not_use_eV": {"r²SCAN+rVV10": -1.51, "rev-vdW-DF2": -1.41, "optB88-vdW": -1.68, "HSE06-D3(BJ)": -1.66, "ωB97M-V": -1.52, "spread": "0.27 eV (18%)"}, "desorption_barrier_of_the_by_product_eV": {"r²SCAN+rVV10": 0.79, "rev-vdW-DF2": 0.67, "optB88-vdW": 0.79, "HSE06-D3(BJ)": 0.67, "ωB97M-V": 0.8, "spread": "0.13 eV (16%)"}, "vibrations": "calculated", "log10_prefactor_per_second_at_250_C": 12.2, "notes_on_the_results": {"doubts": ["Another proposed path, which might be lower, came to nothing in DFT.", "Its saddle is very loose, or another motion's."]}}, "log10_rate_of_the_fastest_reaction_per_site_per_second": {"r²SCAN+rVV10": [4.1, 4.1, 4.0], "rev-vdW-DF2": [4.1, 4.1, 3.9], "optB88-vdW": [4.1, 4.1, 4.0], "HSE06-D3(BJ)": [4.1, 4.1, 4.0], "ωB97M-V": [4.1, 4.1, 4.0], "spread": [0.0, 0.0, 0.1]}, "other_reactions": [{"equation": "O–H* + Ta(NtBu)(NMe₂)₃ → O–Ta(NHtBu)(NMe₂)₃*", "r²SCAN+rVV10": {"reaction_energy_eV": -2.49}, "notes_on_the_results": {"doubts": ["No barrier was found."]}}]}}, "comparison": {"about": "These are calculated steps on ideal slabs, and no forecast of whether or where a film grows, even where the methods agree. A rule that we built on such steps called 22 of 50 published cases of selective deposition rightly (44%), where always saying “no selectivity” gets 25. What follows comes from the same states as the rates above. The precursor's uptake is how often an empty site gains it for at least a second. Where the bound molecule stays that long, every collision is assumed to count, less any that a calculated saddle before that state turns back. Otherwise it's the collisions times the chance of its likeliest reaction that leaves its central atom there. It has a range where a product can fall back or carry that atom off, or where the whole molecule, if it ignored its neighbours, would fill most sites but leaves within a second, as the further step that uses that state up takes a second or no time. Where r²SCAN+rVV10 has a by-product leave within that second, its calculated exit is the further step, and gives no range.", "log10_of_the_precursor's_uptake_on_Mo(110)_over_that_on_SiO₂": {"r²SCAN+rVV10": [0.0, 0.0, 0.1], "rev-vdW-DF2": [0.0, 0.0, 0.1], "optB88-vdW": [0.0, 0.0, 0.0], "spread": [0.0, 0.0, 0.1]}, "at_250_C": "By r²SCAN+rVV10, on Mo(110) the precursor binds by 4.1 eV and stays, and is assumed to be taken up at every collision, which is an upper limit, as any barrier on its way in is left out. On SiO₂ the precursor is taken up by reacting (O–H* + Ta(NtBu)(NMe₂)₃ → O–Ta(NtBu)(NMe₂)₂* + HNMe₂), at about 10^4 s⁻¹. Its calculated uptake is within tenfold on the two by all 3 methods. It's over 1 s⁻¹ on both by all 3 methods."}, "run_times": {"about": "Measured hours of all the calculations that this pair draws on, most of which other records share. A card is a GPU.", "programs": ["dft", "dft", "PET-MAD-S 1.6.0", "dft-python", "simple-dftd3 1.7"], "r²SCAN+rVV10": {"core_hours": 910.05}, "rev-vdW-DF2": {"core_hours": 59.92}, "optB88-vdW": {"core_hours": 46.34}, "HSE06-D3(BJ)": {"core_hours": 26.98}, "ωB97M-V": {"core_hours": 77.36, "card_hours": 0.01}, "searches, and other runs": {"core_hours": 209.61, "card_hours": 0.08}}}